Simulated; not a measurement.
{"formula": "GeIr2Se5", "space_group": "P2/m", "property": "electric field gradients and quadrupole couplings", "method": {"name": "r²SCAN+rVV10", "program": "dft", "known_error": "These runs use's own PAW data, which differ from the ground state's."}, "notes": ["The gradients are for atoms at rest. Vzz is the tensor's principal value of largest size. A coupling is the size of eQVzz/h, for the isotope's tabulated quadrupole moment Q (Stone, IAEA, INDC(NDS)-0833, 2021). A site's number counts its element's sites in the structure's order.", "Spin–orbit coupling is left out, which can move the gradients at and beside Ir. In our tests it moved some heavy elements' by next to nothing, and Bi's in Bi₂Se₃ by over half."], "caution": "The crystal's structure or ground state is in some doubt; see the notes after the results.", "values": {"sites": {"Ge": {"Vzz_1e21_V_per_m2": -10.4, "asymmetry": 0.38, "isotope": "73Ge", "quadrupole_coupling_size_MHz": 49.5, "highest_NQR_line_MHz": 8.15}, "Ir1": {"Vzz_1e21_V_per_m2": 9.2, "asymmetry": 0.12, "Vzz_axis": "at 50° to its shortest bond (to Se)", "isotope": "191Ir", "quadrupole_coupling_size_MHz": 181, "highest_NQR_line_MHz": 90.9}, "Ir2": {"Vzz_1e21_V_per_m2": -8.12, "asymmetry": 0.75, "Vzz_axis": "along b", "isotope": "191Ir", "quadrupole_coupling_size_MHz": 160, "highest_NQR_line_MHz": 87.4}, "Se1": {"Vzz_1e21_V_per_m2": -18.5, "asymmetry": 0.29}, "Se2": {"Vzz_1e21_V_per_m2": 27.2, "asymmetry": 0.13}, "Se3": {"Vzz_1e21_V_per_m2": 23.7, "asymmetry": 0.32}, "Se4": {"Vzz_1e21_V_per_m2": -40.7, "asymmetry": 0.45}, "Se5": {"Vzz_1e21_V_per_m2": -23.5, "asymmetry": 0.43}}}, "structure": {"cell": {"a": 7.665, "b": 3.703, "c": 12.342, "beta": 102.93}, "sites": [["Ge", "2m", 0.1674, 0, 0.3343], ["Ir", "2m", 0.2545, 0, 0.1553], ["Ir", "2n", 0.248, 0.5, 0.844], ["Se", "2m", 0.1626, 0, 0.7049], ["Se", "2m", 0.3357, 0, 0.9733], ["Se", "2n", 0.0459, 0.5, 0.1067], ["Se", "2n", 0.2415, 0.5, 0.4586], ["Se", "2n", 0.4719, 0.5, 0.2308]], "relaxed_in": "r²SCAN+rVV10", "starting_structure": "a guess, made by putting other elements into another crystal's structure, and relaxing or resizing it with learned potentials"}, "ground_state": {"method": "r²SCAN+rVV10", "program": "dft", "energy_above_hull_meV_per_atom": 0, "magnetic_order": "none"}, "notes_on_the_results": {"notes": ["By Löwdin's projections in the DFT code, Ir1's d orbitals hold 7.98 electrons, and dxy + dx²−y² − (dxz + dyz)/2 − dz² is +0.02, with z along the axis of Vzz; Ir2's d orbitals hold 7.93 electrons, and dxy + dx²−y² − (dxz + dyz)/2 − dz² is +0.01, with z along the axis of Vzz. These counts move charge from anions to cations, so they compare only between sites with like neighbours, and to about 0.03 electron. A positive imbalance makes Vzz more positive, but uneven p orbitals, which aren't counted, often outweigh it.", "The gradient at Ir1 and Ir2 is less sure than the known error says.", "The remaining notes are on the crystal's structure and ground state.", "At its size, the gap in r²SCAN+rVV10 is typically 20 to 40% too narrow, by our tests, and can be under half the real one."]}, "run_times": {"this_property": ["r²SCAN+rVV10 single point with electric field gradients (16 atoms, 120 k-points): 3.6 min on 4 vCPUs (Intel Xeon).", "r²SCAN+rVV10 single point (16 atoms, 120 k-points): 29 s on 16 vCPUs (AMD EPYC).", "Together these used 22 vCPU-minutes."]}}